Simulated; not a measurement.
{"subject": "Diffusion of one Cl adatom on Ag(111)", "series": ["Adatoms on Ag(111), in which the adatom changes", "Cl adatoms on metals' close-packed faces, in which the substrate's metal changes"], "substrate": "The cell has Ag₆₄ and one adatom, in 11.53 × 11.53 Å at 60°, and is 22.6 Å high. It was cut from the fcc crystal (a = 4.077 Å in r²SCAN+rVV10), with close-packed rows along x, and its lowest 32 atoms are held. The clean slab was relaxed in each semilocal method, also from one random shake, which found nothing lower by over 0.02 eV. No other reconstruction was tried, whatever the real face does.", "method": {"r²SCAN+rVV10": "Plane-wave PAW in the DFT code, with a cutoff of 450 eV (the middle of a smooth one), 3 × 3 k-points centred on Γ, Gaussian smearing of 0.15 eV extrapolated to zero, and a dipole correction. Sites and saddles were run without spin, unless a test of each found a lower magnetic state. Each site and saddle is converged to 0.03 eV/Å on DFT's own forces, and each saddle's DFT curvature along its path is negative or nearly zero, unless a doubt says otherwise. Forces had an SCF tolerance of 1e-6 eV an atom, which is looser than the default. Each energy had the default, and the program's search for lower electronic states.", "PBEsol": "Converged in the same way at its own lattice constant (-0.6%), with a cutoff of 420 eV. Its points began at r²SCAN+rVV10's, and it had no search of its own for other sites or paths.", "RPBE": "Converged in the same way at its own lattice constant (+3.3%), with a cutoff of 420 eV. Its points began at r²SCAN+rVV10's, and it had no search of its own for other sites or paths.", "search": "The learned potential PET-MAD-S v1.6.0, corrected to this case's 9 r²SCAN+rVV10 points, proposed the structures. From 6 unlike places it found 2 sites and traced 1 path between sites. Exchange with the surface's atoms isn't covered. Every energy here is DFT's, but which sites a saddle joins, and the stability of each point in other directions, rest on that corrected potential.", "left_out": "The energies have no zero-point or thermal part, and no spin–orbit coupling. The cell is neutral, and the surface has no defects but those named."}, "known_errors": ["Against 87 measured barriers on flat faces, mostly of metals, r²SCAN+rVV10's median error is 26% (0.08 eV), more often too high than too low, which misses our mark of 20%. Between cases that share an adatom or a substrate and differ by over 0.1 eV, it has the right order in 169 of 186 pairs, with a mean error of 47% of the mean difference. The measurements have errors too, and those of different laboratories sometimes differ severalfold. On the 67 that all three have, the median errors are 25% in r²SCAN+rVV10, 26% in PBEsol and 19% in RPBE.", "Against 26 measured adsorption energies of metal atoms, nearly all on metals, r²SCAN+rVV10's median error is 26% (0.53 eV; always guessing the measured median gives 15%), and it binds too strongly in 21. That misses our mark of 10%.", "A harder search from other starts, begun on another potential, was made for 24 random cases of this sort. It changed none of 31 barriers by over 0.03 eV, and 2 more had a value in only one of the searches. Rearranged structures are only met by chance, and it met one over 0.1 eV below the usual search's lowest in 1 of those cases. In one its lowest site was 1.6 eV (20%) higher.", "In 15 random cases on flat metals, two more layers with a finer k-mesh and more vacuum changed barriers by a mean of 0.01 eV (2% of their mean size) and at most 0.03 eV, and adsorption energies by a mean of 0.04 eV (1% or less of their mean size) and at most 0.14 eV. In 1 case the larger cell gave no barrier. In one more the two cells' lowest sites were unlike structures, 2.8 eV apart.", "In 11 random cases on flat metals, a wider cell changed barriers by a mean of 0.01 eV (3% of their mean size) and at most 0.07 eV, and adsorption energies by a mean of 0.04 eV (1% of their mean size) and at most 0.11 eV. In one more the two cells' lowest sites were unlike structures, 1.1 eV apart."], "meanings": "An adsorption energy is from the clean slab and the free atom, and is negative where the atom binds. A barrier for hopping is the highest saddle on the lowest route that was found from the adatom's lowest site to a copy of it, less that site's energy. A structure counts as rearranged, and not as a site, if an atom of the slab has left its place, or if the adatom lies over 2 Å below where it would touch the slab from above (by covalent radii).", "energies_eV": {"barrier for hopping, in the easiest direction": {"r²SCAN+rVV10": 0.076, "PBEsol": 0.081, "RPBE": 0.053}, "adsorption energy": {"r²SCAN+rVV10": -3.285, "PBEsol": -3.235, "RPBE": -2.694}}, "agreement_between_methods": ["The barrier for hopping spans 0.028 eV among these 3 methods, or 40% of their mean size.", "The adsorption energy spans 0.591 eV among these 3 methods, or 19% of their mean size.", "They agree on the sign of each energy that more than one of them gives."], "rates_per_second": {"about": "At 25, 100, 250 and 400 °C, for crossing one copy of that saddle from the site that its barrier counts from, by transition-state theory with no tunnelling or recrossing. Every method takes r²SCAN+rVV10's prefactors, which treat the adatom alone, on a held slab, as a quantum harmonic oscillator. The prefactors haven't been checked against measurements, and an error of 0.1 eV in a barrier changes a rate 49-fold at 25 °C and 5.6-fold at 400 °C.", "hopping, in the easiest direction": {"prefactor": "1.9e12, 1.9e12, 1.9e12, 1.9e12 (from vibrations of 2.6, 2.6 and 6.0 THz at the site, and 3.5 and 6.2 THz across the saddle)", "note": "The barrier is under 3 kT from 25 °C in r²SCAN+rVV10 and RPBE, and from 100 °C in PBEsol. The motion is then no longer by separate hops, and the rate is only a scale.", "r²SCAN+rVV10": "9.8e10, 1.8e11, 3.5e11, 5.1e11", "PBEsol": "8.1e10, 1.5e11, 3.1e11, 4.7e11", "RPBE": "2.4e11, 3.6e11, 5.8e11, 7.6e11", "fastest_over_slowest": "3, 2.4, 1.9, 1.6"}}, "routes_in_r²SCAN+rVV10": {"barrier for hopping, in the easiest direction": "Routes of this height span the whole plane. On the corrected potential one of them has 2 moves, of 1.7 and 1.7 Å, and advances by (1.4, 2.5) Å."}, "sites_and_saddles_in_r²SCAN+rVV10": {"lowest site": {"place": "an fcc hollow (above no atom of the second layer)", "nearest_neighbours_A": "3 Ag at 2.64", "height_over_the_clean_slab's_outermost_atom_A": 2.01, "most_displaced_atom_of_the_slab": "Ag, by 0.07 Å", "adatom's_Bader_charge_e": -0.57, "adatom's_Hirshfeld_moment_muB": 0.0, "change_in_the_work_function_eV": 0.28, "atoms_around_the_adatom_A": "Cl 0.00 0.00 0.00; Ag 1.50 -0.87 -1.99; Ag 0.00 1.73 -1.99; Ag -1.50 -0.86 -1.99; Ag 2.91 1.68 -2.04; Ag 0.00 -3.36 -2.04; Ag -2.91 1.68 -2.04"}, "saddle of the hop": {"energy_over_the_lowest_site_eV": 0.076, "place": "a bridge", "nearest_neighbours_A": "2 Ag at 2.56", "height_over_the_clean_slab's_outermost_atom_A": 2.07, "most_displaced_atom_of_the_slab": "Ag, by 0.08 Å", "adatom's_Bader_charge_e": -0.57, "adatom's_Hirshfeld_moment_muB": 0.0, "change_in_the_work_function_eV": 0.34, "adatom's_rough_share_of_the_motion_along_the_path": 0.96, "atoms_around_the_adatom_A": "Cl 0.00 0.00 0.00; Ag -0.76 1.31 -2.06; Ag 0.76 -1.32 -2.06; Ag 2.17 1.25 -2.07; Ag -2.18 -1.26 -2.07; Ag 0.72 3.77 -2.09; Ag 3.63 -1.26 -2.10; Ag -3.64 1.25 -2.10; Ag -0.73 -3.78 -2.10"}, "other site 1": {"energy_over_the_lowest_site_eV": 0.006, "place": "an hcp hollow (above an atom of the second layer)", "nearest_neighbours_A": "3 Ag at 2.64", "height_over_the_clean_slab's_outermost_atom_A": 2.03, "most_displaced_atom_of_the_slab": "Ag, by 0.06 Å", "adatom's_Bader_charge_e": -0.57, "adatom's_Hirshfeld_moment_muB": 0.0, "change_in_the_work_function_eV": 0.3, "atoms_around_the_adatom_A": "Cl 0.00 0.00 0.00; Ag 0.00 -1.72 -2.01; Ag -1.49 0.86 -2.01; Ag 1.49 0.86 -2.01; Ag 2.91 -1.68 -2.05; Ag -2.91 -1.68 -2.05; Ag 0.00 3.36 -2.05"}}, "clean_surface": {"work_function_eV": {"r²SCAN+rVV10": 4.53, "PBEsol": 4.61, "RPBE": 4.25}, "top_layer's_d_band_centre_from_the_Fermi_level_eV": {"r²SCAN+rVV10": {"Ag": -4.45}}}, "free_atom": {"moment_muB": {"r²SCAN+rVV10": 1.0, "PBEsol": 1.0, "RPBE": 1.0}}, "run_times": ["r²SCAN+rVV10 relaxation of a bulk metal in the DFT code (1 atoms): 8 s on 8 vCPUs (AMD EPYC).", "r²SCAN+rVV10 relaxation of a clean slab (64 atoms): 305 s on 16 vCPUs (AMD EPYC).", "search for sites and paths on the learned potential PET-MAD-S v1.6.0 (65 atoms): 79 s on 8 vCPUs (AMD EPYC).", "r²SCAN+rVV10 single points that steer the search in the DFT code, 2 runs (65 atoms): 65 to 223 s each on 16 vCPUs (Intel Xeon, Intel Xeon 6975P-C).", "search for sites and paths on the learned potential PET-MAD-S v1.6.0, corrected to the DFT points so far, 2 runs (65 atoms): 110 to 141 s each on 8 vCPUs (AMD EPYC).", "r²SCAN+rVV10 points that settle a minimum, and its search for lower states, in the DFT code, 2 runs (65 atoms): 520 to 1,388 s each on 16 vCPUs (Intel Xeon).", "r²SCAN+rVV10 points that settle a saddle, and its search for lower states, in the DFT code (65 atoms): 437 s on 16 vCPUs (AMD EPYC).", "r²SCAN+rVV10 single point of a clean slab, with the search for lower states, in the DFT code (64 atoms): 282 s on 16 vCPUs (AMD EPYC).", "r²SCAN+rVV10 states of a free atom in the DFT code (1 atoms): 175 s on 8 vCPUs (AMD EPYC).", "r²SCAN+rVV10 single points for the adatom's vibrations in the DFT code, 2 runs (65 atoms): 305 to 316 s each on 16 vCPUs (Intel Xeon 6975P-C).", "PBEsol relaxation of a bulk metal in the DFT code (1 atoms): 8 s on 8 vCPUs (AMD EPYC).", "PBEsol relaxation of a clean slab, 2 runs (64 atoms): 17 to 150 s each on 16 vCPUs (AMD EPYC).", "PBEsol single point of a clean slab, with the search for lower states, in the DFT code (64 atoms): 175 s on 16 vCPUs (AMD EPYC).", "PBEsol states of a free atom in the DFT code (1 atoms): 29 s on 8 vCPUs (AMD EPYC).", "PBEsol points that settle a minimum, and its search for lower states, in the DFT code, 2 runs (65 atoms): 323 to 577 s each on 16 vCPUs (Intel Xeon 6975P-C, Intel Xeon Platinum 8175M).", "PBEsol points that settle a saddle, and its search for lower states, in the DFT code (65 atoms): 375 s on 16 vCPUs (Intel Xeon 6975P-C).", "RPBE relaxation of a bulk metal in the DFT code (1 atoms): 8 s on 8 vCPUs (AMD EPYC).", "RPBE relaxation of a clean slab, 2 runs (64 atoms): 17 to 169 s each on 16 vCPUs (AMD EPYC).", "RPBE single point of a clean slab, with the search for lower states, in the DFT code (64 atoms): 179 s on 16 vCPUs (AMD EPYC).", "RPBE states of a free atom in the DFT code (1 atoms): 31 s on 8 vCPUs (AMD EPYC).", "RPBE points that settle a minimum, and its search for lower states, in the DFT code, 2 runs (65 atoms): 290 to 574 s each on 16 vCPUs (Intel Xeon 6975P-C, Intel Xeon Platinum 8375C).", "RPBE points that settle a saddle, and its search for lower states, in the DFT code (65 atoms): 368 s on 16 vCPUs (Intel Xeon)."]}